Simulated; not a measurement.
{"formula": "SrNi2Bi2", "space_group": "P2_1/m", "property": "orbital make-up of the electronic states", "method": {"name": "r²SCAN, with Löwdin's projections of the states", "program": "our DFT code", "known_error": "In our tests on 61 crystals, our DFT code and VASP agreed within 0.05 eV on a centre and 1 point on a share nine times in ten, but another choice of orbitals often changes a share by 10 to 60% of itself, and typically moves a centre by 0.1 eV, or by 0.3 for an early metal's d and 0.7 for a metal's p."}, "notes": ["Our DFT code projects the states on free atoms' orbitals, made orthogonal by Löwdin's method, and our own script averages over energy, so counts and shares are approximate.", "A shell's centre is the mean energy of the middle 80% of its filled states, over all its element's atoms, and its marks are the means around their 10% and 90% points. Its count includes its share of the bonds, so a formally empty shell has one too.", "Energies are from the Fermi level, and states are counted down to −12 eV, or −17 for Bi 6s and Bi 6p. A shell may have gaps between its marks, so its centre is a mean and needn't be a level. Weight in a distant band can pull a mark far out, and the centre too.", "Densities of states are of both spins, and are converged to about 5%, except beside narrow peaks and in dips. Those at the Fermi level are averaged over about 0.1 eV, so beside a steep edge they take in its tail.", "The rest of the states lies in shells that aren't named, such as most elements' outer s, or in no orbital, as between the atoms. Most metals' empty p shells aren't projected on, so their neighbours' counts and shares take in part of that weight.", "The empty d shell of Sr is projected on for the shares, and not for the counts.", "The d shell of Sr is wide enough to take in part of the neighbours' states, so its weight at the Fermi level can be too high.", "These states are calculated without spin–orbit coupling, which would split Bi 6p."], "structure": {"cell": {"a": 4.725, "b": 4.624, "c": 10.355, "beta": 91.81}, "sites": [["Sr", "2e", 0.2407, 0.25, 0.2381], ["Ni", "2e", 0.2553, 0.25, 0.6244], ["Ni", "2e", 0.8092, 0.25, 0.0007], ["Bi", "2e", 0.2837, 0.25, 0.8785], ["Bi", "2e", 0.7496, 0.25, 0.5018]], "relaxed_in": "r²SCAN", "starting_structure": "a calculated one from the Alexandria database"}, "values": {"filled_shells": {"Ni 3d": {"electrons_per_atom": 9.0, "centre_eV": -1.53, "lower_mark_eV": -2.8, "upper_mark_eV": -0.7}, "Bi 6s": {"electrons_per_atom": 1.8, "centre_eV": -11.36, "lower_mark_eV": -12.5, "upper_mark_eV": -7.1}, "Bi 6p": {"electrons_per_atom": 3.8, "centre_eV": -3.25, "lower_mark_eV": -5.2, "upper_mark_eV": -0.8}}, "states_at_the_fermi_level_per_eV_per_atom": 0.56, "mean_states_per_eV_per_atom_in_ranges_from_the_fermi_level": {"−1.5 to 0 eV": 1.45, "−0.3 to 0 eV": 0.65, "0 to 0.3 eV": 0.54, "0 to 1.5 eV": 0.37}, "shares_at_the_fermi_level_percent": {"Ni 3d": 48, "Bi 6p": 30, "Sr 4d": 13, "Bi 6s": 3, "the rest": 7}, "states_at_the_fermi_level_per_eV_per_atom_of_its_element": {"Sr 4d": 0.35, "Ni 3d": 0.68, "Bi 6s": 0.04, "Bi 6p": 0.42}}, "ground_state": {"method": "r²SCAN", "program": "our DFT code", "energy_above_hull_meV_per_atom": 113, "magnetic_order": "none"}, "notes_on_the_results": {"notes": ["Within 1.5 eV of the Fermi level the density of states, per eV and atom and averaged over about 0.1 eV, is highest (4.11) at the lower end of that range. Within 1.5 eV of the Fermi level it is lowest (0.18) at the upper end of that range."]}, "run_times": {"this_property": ["Our DFT code, r²SCAN single point with density of states, 2 runs (10 atoms, 256 k-points, 1,372-point k-mesh for the density of states): 88 s to 2.4 min each on 16 vCPUs (Intel Xeon).", "Of these, the runs added for the analysis of the shells (methods run: r²SCAN) used 23 vCPU-minutes.", "Of these, the runs added for the analysis of the Fermi level (methods run: r²SCAN) used 38 vCPU-minutes.", "A calculation may also rest on runs that weren't added for it."]}}